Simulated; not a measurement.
{"material": "Sn(100) on ZnAl₂O₄(001) (spinel structure)", "family": "metal films on oxides and halides", "design": {"metal": "Sn(100)", "substrate": "ZnAl2O4(001)"}, "interface": "Sn(100) on ZnAl₂O₄(001) (spinel structure)", "metal_structure": "β-tin", "model": "A clean film on a clean face, at 0 K. It is strained to a common cell with at least six of its atoms to a layer, and never to a smaller one or a multiple of that, even where the two lattices match, so it usually meets the face at many different sites. The work of adhesion is the work to part them, or twice the metal's surface energy if that is less. The contact angle follows from it by the Young–Dupré equation.", "method": "r²SCAN+rVV10 with PAW, in the DFT code. The learned potential PET-MAD searched for the face's reconstruction and the film's placing, and DFT relaxed the lowest that it found, with the ceramic's lower half held and the film's outer layers rigid. There is no dipole correction. Each material's crystal, the ceramic's surface energy and the metal's were calculated once beforehand, and aren't among this design's timed runs. The crystals are from the DFT code, and a surface energy whose method isn't given above is from the DFT code.", "check_against_measurements": {"summary": "The work of adhesion was compared with published wetting, mostly read at second hand (Harding 1970, Ogino 1973, Li 1992, Gladkikh 2015, and others). Nearly all is of liquid drops, whose works were divided by 0.78, the median ratio of the liquids' measured tensions to the calculated surface energies. On 46 pairs, changes were 0.73 J/m² off, against 0.84 for predicting none, but changes of substrate alone were no better than predicting none, and Fe, Co and Ni on silica came out about 1 J/m² too low. So the least change is supported only for a change of metal. A single contact angle, fitted to all pairs, does better, at 0.60. Pairs that reacted in the laboratory were left out, though some are allowed here, such as Ti on MgO. The angle was not scored, and the height and the barrier are unchecked. Three pairs that were found later, on Y₂O₃ and BaTiO₃, were missed by 0.4 to 0.6 J/m², and leave those figures nearly as they are. Only 16 of the listed crystals were compared, so the rest are unchecked, as are films of Sb, Bi and compounds.", "properties": {"work of adhesion": {"bar": "missed, with an error in a change of 0.73 J/m² where at most 0.45 was allowed, and 73% of signs right where 80% were needed", "least_change_taken_as_resolved": "0.8 J/m²"}}, "failed": {"a work of adhesion's change between two substrates": "an error in a change of 0.68 J/m², against a bar of 0.45 and 0.60 for predicting no change"}}, "warnings": ["This face is polar, so half of its outermost plane was moved to the slab's other side. A real one may be compensated otherwise.", "To fit the cell, the film is strained by over 7% in one direction, far more than a thick film would hold. The work to part is that strained film's, while the metal's surface energy, which sets the contact angle and caps the work of adhesion, is the unstrained one."], "work_of_adhesion_J_per_m2": 0.46, "work_to_part_J_per_m2": 0.46, "work_to_part_before_sides_relax_J_per_m2": 0.47, "work_to_part_by_PET_MAD_J_per_m2": 0.11, "given_back_as_sides_relax_J_per_m2": {"film": 0.0, "ceramic": 0.01}, "contact_angle_degrees": 103, "metal_surface_energy_J_per_m2": 0.59, "ceramic_surface_energy_mean_of_both_faces_J_per_m2": 1.85, "first_layer_above_highest_ceramic_atom_angstrom": 3.01, "first_layer_to_nearest_ceramic_atom": {"Sn–Zn": {"least_angstrom": 3.39, "mean_angstrom": 3.92, "film_atoms": 14, "film_atoms_near_the_least": 6, "near_means_within_angstrom": 0.35}, "Sn–O": {"least_angstrom": 3.04, "mean_angstrom": 3.28, "film_atoms": 14, "film_atoms_near_the_least": 10, "near_means_within_angstrom": 0.35}, "Sn–Al": {"least_angstrom": 3.48, "mean_angstrom": 3.73, "film_atoms": 14, "film_atoms_near_the_least": 9, "near_means_within_angstrom": 0.35}}, "in_the_top_angstrom_of_a_cell_of_the_bare_face": "8 O, 2 Zn and 4 Al", "area_angstrom2": 130.0, "film_principal_strains": [0.0802, -0.0713], "angle_as_laid_between_film_shortest_in_plane_bond_and_face_shortest_repeat_degrees": 21.8, "k_mesh": [3, 2, 1], "electron_barrier_with_HSE06_edges_eV": 2.51, "ceramic_HSE06_gap_on_its_mesh_eV": 6.06, "barrier_range_over_the_middle_atoms_eV": 0.62, "barrier_definition": "The bulk's HSE06 conduction edge, lined up on the electrostatic potential at the slab's middle atoms, less the slab's r²SCAN+rVV10 Fermi level. The range is the span of those atoms' line-ups. That span is between single sites of a thin, relaxed slab, and isn't the mean's error. In 173 test designs the innermost atoms alone moved the mean by at most about 0.25 eV.", "structure_relaxed_by_PET_MAD": {"cell_angstrom": [[5.701, 5.701, 0.0], [-11.401, 11.401, 0.0], [0.0, 0.0, 29.431]], "elements": ["Zn", "Zn", "O", "O", "O", "O", "O", "O", "O", "O", "Al", "Al", "Al", "Al", "Al", "Al", "Al", "Al", "O", "O", "O", "O", "O", "O", "O", "O", "Zn", "Zn", "Zn", "Zn", "O", "O", "O", "O", "O", "O", "O", "O", "Al", "Al", "Al", "Al", "Al", "Al", "Al", "Al", "O", "O", "O", "O", "O", "O", "O", "O", "Zn", "Zn", "Zn", "Zn", "O", "O", "O", "O", "O", "O", "O", "O", "Al", "Al", "Al", "Al", "Al", "Al", "Al", "Al", "O", "O", "O", "O", "O", "O", "O", "O", "Zn", "Zn", "Zn", "Zn", "O", "O", "O", "O", "O", "O", "O", "O", "Al", "Al", "Al", "Al", "Al", "Al", "Al", "Al", "O", "O", "O", "O", "O", "O", "O", "O", "Zn", "Zn", "Sn", "Sn", "Sn", "Sn", "Sn", "Sn", "Sn", "Sn", "Sn", "Sn", "Sn", "Sn", "Sn", "Sn", "Sn", "Sn", "Sn", "Sn", "Sn", "Sn", "Sn", "Sn", "Sn", "Sn", "Sn", "Sn", "Sn", "Sn", "Sn", "Sn", "Sn", "Sn", "Sn", "Sn", "Sn", "Sn", "Sn", "Sn", "Sn", "Sn", "Sn", "Sn", "Sn", "Sn", "Sn", "Sn", "Sn", "Sn", "Sn", "Sn", "Sn", "Sn", "Sn", "Sn", "Sn", "Sn"], "positions_angstrom": [[-1.383, 1.423, 5.756], [-7.084, 7.123, 5.756], [-0.003, 11.272, 5.501], [-5.703, 16.973, 5.501], [0.003, 5.433, 5.569], [-5.698, 11.134, 5.569], [-0.006, 8.817, 5.57], [-5.706, 14.518, 5.57], [0.001, 2.979, 5.5], [-5.7, 8.68, 5.5], [-7.091, 15.646, 5.832], [-1.391, 9.946, 5.832], [-1.383, 4.301, 5.815], [-7.084, 10.002, 5.815], [1.389, 4.306, 5.831], [-4.312, 10.006, 5.831], [1.381, 9.949, 5.815], [-4.32, 15.65, 5.815], [2.937, 5.52, 5.778], [-2.764, 11.221, 5.778], [-2.939, 5.522, 5.758], [-8.64, 11.222, 5.758], [2.761, 3.028, 5.777], [-2.939, 8.729, 5.777], [-2.764, 3.028, 5.759], [-8.465, 8.729, 5.759], [1.392, 1.43, 5.75], [-4.309, 7.131, 5.75], [-0.0, 7.126, 6.504], [-5.701, 12.826, 6.504], [1.598, 4.288, 7.665], [-4.103, 9.989, 7.665], [-4.108, 4.261, 7.643], [-9.809, 9.962, 7.643], [4.101, 4.26, 7.666], [-1.6, 9.961, 7.666], [-1.594, 4.288, 7.643], [-7.295, 9.989, 7.643], [-8.533, 14.25, 7.783], [-2.833, 8.549, 7.783], [2.829, 8.551, 7.751], [-2.872, 14.252, 7.751], [2.831, 5.701, 7.784], [-2.869, 11.402, 7.784], [-2.83, 5.699, 7.75], [-8.531, 11.4, 7.75], [-1.552, 7.122, 7.805], [-7.253, 12.823, 7.805], [4.068, 7.128, 7.784], [-1.633, 12.829, 7.784], [-4.069, 7.121, 7.783], [-9.77, 12.822, 7.783], [1.55, 7.128, 7.806], [-4.15, 12.828, 7.806], [-0.0, 9.976, 8.729], [-5.701, 15.677, 8.729], [-0.0, 4.276, 8.729], [-5.701, 9.976, 8.729], [-2.848, 8.342, 9.685], [-8.546, 14.043, 9.684], [2.847, 8.424, 9.654], [-2.85, 14.124, 9.656], [-2.848, 5.827, 9.654], [-8.544, 11.528, 9.655], [2.848, 5.909, 9.684], [-2.851, 11.609, 9.684], [-9.975, 12.811, 9.664], [-4.273, 7.109, 9.664], [1.424, 7.143, 9.696], [-4.276, 12.844, 9.699], [-1.422, 7.108, 9.699], [-7.124, 12.81, 9.697], [-1.424, 1.442, 9.663], [-7.125, 7.141, 9.664], [-0.014, 2.676, 9.8], [-5.717, 8.378, 9.808], [0.019, 8.385, 9.827], [-5.684, 14.082, 9.825], [0.016, 0.173, 9.8], [-5.682, 5.872, 9.808], [-0.014, 5.869, 9.824], [-5.718, 11.566, 9.83], [2.86, 5.684, 11.723], [-2.841, 11.381, 11.726], [-2.846, 4.274, 10.91], [-8.547, 9.977, 10.912], [-1.25, 7.21, 11.703], [-6.946, 12.914, 11.711], [-1.247, 1.343, 11.685], [-6.946, 7.043, 11.695], [1.25, 1.507, 11.683], [-4.451, 7.207, 11.693], [1.249, 7.042, 11.706], [-4.448, 12.743, 11.705], [-5.66, 17.074, 11.634], [0.038, 11.369, 11.643], [-0.028, 5.659, 11.655], [-5.727, 11.366, 11.658], [0.032, 8.587, 11.656], [-5.665, 14.294, 11.654], [-0.033, 2.882, 11.635], [-5.732, 8.58, 11.641], [1.292, 4.27, 11.952], [-4.409, 9.973, 11.954], [1.182, 9.978, 11.918], [-4.522, 15.682, 11.893], [-1.281, 9.978, 11.954], [-6.986, 15.686, 11.964], [-1.173, 4.272, 11.892], [-6.874, 9.974, 11.923], [-2.849, 8.573, 11.725], [2.848, 2.878, 11.722], [-1.212, 18.844, 15.098], [-6.911, 16.379, 15.117], [-6.901, 19.654, 15.104], [-12.598, 20.564, 15.145], [-6.921, 22.974, 15.093], [-12.614, 23.777, 15.12], [-1.242, 15.628, 15.059], [-3.926, 13.95, 15.093], [-3.953, 17.254, 15.088], [-3.934, 20.516, 15.098], [-9.612, 21.299, 15.007], [-9.623, 18.059, 15.079], [-9.63, 24.559, 15.09], [-9.65, 27.768, 15.099], [-4.047, 11.17, 18.051], [-4.046, 14.419, 18.041], [-4.054, 17.677, 18.041], [-9.744, 18.494, 18.036], [-4.058, 20.946, 18.055], [-9.754, 21.736, 18.028], [-9.758, 25.011, 18.041], [-1.08, 18.371, 18.044], [-6.773, 15.923, 18.072], [-6.769, 19.185, 18.042], [-12.482, 19.986, 18.068], [-6.787, 22.451, 18.031], [-12.475, 23.259, 18.051], [-1.079, 15.128, 18.048], [-1.132, 19.052, 20.997], [-6.833, 16.609, 20.997], [-6.833, 19.867, 20.997], [-12.533, 20.681, 20.997], [-6.833, 23.124, 20.997], [-12.533, 23.939, 20.997], [-1.132, 15.795, 20.997], [-3.982, 13.759, 20.997], [-3.982, 17.016, 20.997], [-3.982, 20.274, 20.997], [-9.683, 21.088, 20.997], [-9.683, 17.831, 20.997], [-9.683, 24.346, 20.997], [-9.683, 27.604, 20.997], [-3.982, 11.316, 23.931], [-3.982, 14.573, 23.931], [-3.982, 17.831, 23.931], [-9.683, 18.645, 23.931], [-3.982, 21.088, 23.931], [-9.683, 21.903, 23.931], [-9.683, 25.16, 23.931], [-1.132, 18.238, 23.931], [-6.833, 15.795, 23.931], [-6.833, 19.052, 23.931], [-12.533, 19.867, 23.931], [-6.833, 22.31, 23.931], [-12.533, 23.124, 23.931], [-1.132, 14.98, 23.931]]}, "structure_relaxed_by_DFT": {"cell_angstrom": [[5.701, 5.701, 0.0], [-11.401, 11.401, 0.0], [0.0, 0.0, 29.431]], "elements": ["Zn", "Zn", "O", "O", "O", "O", "O", "O", "O", "O", "Al", "Al", "Al", "Al", "Al", "Al", "Al", "Al", "O", "O", "O", "O", "O", "O", "O", "O", "Zn", "Zn", "Zn", "Zn", "O", "O", "O", "O", "O", "O", "O", "O", "Al", "Al", "Al", "Al", "Al", "Al", "Al", "Al", "O", "O", "O", "O", "O", "O", "O", "O", "Zn", "Zn", "Zn", "Zn", "O", "O", "O", "O", "O", "O", "O", "O", "Al", "Al", "Al", "Al", "Al", "Al", "Al", "Al", "O", "O", "O", "O", "O", "O", "O", "O", "Zn", "Zn", "Zn", "Zn", "O", "O", "O", "O", "O", "O", "O", "O", "Al", "Al", "Al", "Al", "Al", "Al", "Al", "Al", "O", "O", "O", "O", "O", "O", "O", "O", "Zn", "Zn", "Sn", "Sn", "Sn", "Sn", "Sn", "Sn", "Sn", "Sn", "Sn", "Sn", "Sn", "Sn", "Sn", "Sn", "Sn", "Sn", "Sn", "Sn", "Sn", "Sn", "Sn", "Sn", "Sn", "Sn", "Sn", "Sn", "Sn", "Sn", "Sn", "Sn", "Sn", "Sn", "Sn", "Sn", "Sn", "Sn", "Sn", "Sn", "Sn", "Sn", "Sn", "Sn", "Sn", "Sn", "Sn", "Sn", "Sn", "Sn", "Sn", "Sn", "Sn", "Sn", "Sn", "Sn", "Sn", "Sn"], "positions_angstrom": [[-1.383, 1.423, 5.756], [-7.084, 7.123, 5.756], [-0.003, 11.272, 5.501], [-5.703, 16.973, 5.501], [0.003, 5.433, 5.569], [-5.698, 11.134, 5.569], [-0.006, 8.817, 5.57], [-5.706, 14.518, 5.57], [0.001, 2.979, 5.5], [-5.7, 8.68, 5.5], [-7.091, 15.646, 5.832], [-1.391, 9.946, 5.832], [-1.383, 4.301, 5.815], [-7.084, 10.002, 5.815], [1.389, 4.306, 5.831], [-4.312, 10.006, 5.831], [1.381, 9.949, 5.815], [-4.32, 15.65, 5.815], [2.937, 5.52, 5.778], [-2.764, 11.221, 5.778], [-2.939, 5.522, 5.758], [-8.64, 11.222, 5.758], [2.761, 3.028, 5.777], [-2.939, 8.729, 5.777], [-2.764, 3.028, 5.759], [-8.465, 8.729, 5.759], [1.392, 1.43, 5.75], [-4.309, 7.131, 5.75], [-0.0, 7.126, 6.504], [-5.701, 12.826, 6.504], [1.598, 4.288, 7.665], [-4.103, 9.989, 7.665], [-4.108, 4.261, 7.643], [-9.809, 9.962, 7.643], [4.101, 4.26, 7.666], [-1.6, 9.961, 7.666], [-1.594, 4.288, 7.643], [-7.295, 9.989, 7.643], [-8.533, 14.25, 7.783], [-2.833, 8.549, 7.783], [2.829, 8.551, 7.751], [-2.872, 14.252, 7.751], [2.831, 5.701, 7.784], [-2.869, 11.402, 7.784], [-2.83, 5.699, 7.75], [-8.531, 11.4, 7.75], [-1.552, 7.122, 7.805], [-7.253, 12.823, 7.805], [4.068, 7.128, 7.784], [-1.633, 12.829, 7.784], [-4.069, 7.121, 7.783], [-9.77, 12.822, 7.783], [1.55, 7.128, 7.806], [-4.15, 12.828, 7.806], [0.0, 9.976, 8.729], [-5.701, 15.677, 8.729], [0.0, 4.276, 8.729], [-5.701, 9.976, 8.729], [-2.851, 8.344, 9.67], [-8.549, 14.045, 9.673], [2.844, 8.421, 9.641], [-2.854, 14.123, 9.642], [-2.851, 5.829, 9.64], [-8.548, 11.529, 9.642], [2.845, 5.906, 9.672], [-2.855, 11.607, 9.672], [-9.977, 12.813, 9.668], [-4.275, 7.11, 9.665], [1.422, 7.14, 9.698], [-4.278, 12.842, 9.7], [-1.427, 7.111, 9.7], [-7.128, 12.812, 9.699], [-1.429, 1.438, 9.67], [-7.131, 7.138, 9.667], [-0.02, 2.673, 9.788], [-5.723, 8.375, 9.787], [0.018, 8.384, 9.812], [-5.686, 14.08, 9.813], [0.016, 0.174, 9.788], [-5.684, 5.875, 9.791], [-0.02, 5.873, 9.812], [-5.723, 11.57, 9.812], [2.849, 5.675, 11.729], [-2.848, 11.374, 11.728], [-2.855, 4.274, 10.899], [-8.553, 9.976, 10.904], [-1.26, 7.214, 11.669], [-6.954, 12.906, 11.675], [-1.255, 1.338, 11.653], [-6.955, 7.048, 11.654], [1.248, 1.506, 11.655], [-4.455, 7.204, 11.654], [1.244, 7.05, 11.673], [-4.449, 12.739, 11.673], [-5.666, 17.07, 11.621], [0.03, 11.37, 11.623], [-0.036, 5.66, 11.643], [-5.73, 11.361, 11.634], [0.027, 8.589, 11.638], [-5.67, 14.291, 11.641], [-0.038, 2.883, 11.624], [-5.735, 8.581, 11.616], [1.282, 4.276, 11.905], [-4.42, 9.967, 11.895], [1.173, 9.981, 11.891], [-4.53, 15.679, 11.861], [-1.286, 9.982, 11.906], [-6.988, 15.678, 11.925], [-1.178, 4.27, 11.854], [-6.876, 9.971, 11.891], [-2.856, 8.573, 11.728], [2.841, 2.877, 11.732], [-1.144, 18.845, 14.949], [-6.898, 16.418, 14.97], [-6.864, 19.714, 14.943], [-12.58, 20.552, 14.981], [-6.867, 22.916, 14.933], [-12.55, 23.769, 14.949], [-1.189, 15.639, 14.932], [-3.85, 13.933, 14.91], [-3.897, 17.185, 14.893], [-3.856, 20.408, 14.939], [-9.583, 21.254, 14.886], [-9.567, 18.046, 14.896], [-9.53, 24.507, 14.898], [-9.589, 27.781, 14.944], [-4.02, 11.024, 17.873], [-4.004, 14.275, 17.852], [-4.012, 17.52, 17.842], [-9.701, 18.335, 17.842], [-4.022, 20.798, 17.868], [-9.722, 21.604, 17.862], [-9.697, 24.846, 17.84], [-1.06, 18.521, 17.874], [-6.77, 16.072, 17.902], [-6.759, 19.33, 17.865], [-12.451, 20.136, 17.896], [-6.78, 22.604, 17.861], [-12.475, 23.429, 17.872], [-1.062, 15.261, 17.886], [-1.11, 19.061, 20.854], [-6.811, 16.618, 20.854], [-6.811, 19.876, 20.854], [-12.512, 20.69, 20.854], [-6.811, 23.133, 20.854], [-12.512, 23.948, 20.854], [-1.11, 15.804, 20.854], [-3.96, 13.768, 20.854], [-3.96, 17.025, 20.854], [-3.96, 20.283, 20.854], [-9.661, 21.097, 20.854], [-9.661, 17.84, 20.854], [-9.661, 24.355, 20.854], [-9.661, 27.612, 20.854], [-3.96, 11.325, 23.788], [-3.96, 14.582, 23.788], [-3.96, 17.84, 23.788], [-9.661, 18.654, 23.788], [-3.96, 21.097, 23.788], [-9.661, 21.912, 23.788], [-9.661, 25.169, 23.788], [-1.11, 18.247, 23.788], [-6.811, 15.804, 23.788], [-6.811, 19.061, 23.788], [-12.511, 19.876, 23.788], [-6.811, 22.319, 23.788], [-12.511, 23.133, 23.788], [-1.11, 14.989, 23.788]]}, "run_times": ["search of a film's placings with PET-MAD (168 atoms): 76 s on 16 vCPUs (Intel Xeon).", "r²SCAN+rVV10 relaxation of a slab, 5 runs (56 to 168 atoms): 68 to 471 s each on 16 vCPUs (AMD EPYC, Intel Xeon).", "r²SCAN+rVV10 relaxation of a joined cell (168 atoms): 389 s on 16 vCPUs (AMD EPYC).", "r²SCAN+rVV10 relaxation of a bare slab, 2 runs (112 atoms): 64 to 125 s each on 16 vCPUs (AMD EPYC).", "r²SCAN+rVV10 relaxation of a bare film in the DFT code, 2 runs (56 atoms): 93 to 217 s each on 16 vCPUs (AMD EPYC, Intel Xeon).", "r²SCAN+rVV10 single point of a crystal (14 atoms): 8 s on 16 vCPUs (Intel Xeon).", "HSE06 single point of a crystal (14 atoms): 20 s on 16 vCPUs (Intel Xeon).", "r²SCAN+rVV10 single point of a joined cell (168 atoms): 115 s on 16 vCPUs (Intel Xeon)."]}